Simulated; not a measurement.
{"formula": "Sc6P2TeSe3", "space_group": "C2/m", "property": "orbital make-up of the electronic states", "method": {"name": "r²SCAN, with Löwdin's projections of the states", "program": "our DFT code", "known_error": "In our tests on 61 crystals, our DFT code and VASP agreed within 0.05 eV on a centre and 1 point on a share nine times in ten, but another choice of orbitals often changes a share by 10 to 60% of itself, and typically moves a centre by 0.1 eV, or by 0.3 for an early metal's d and 0.7 for a metal's p."}, "notes": ["Our DFT code projects the states on free atoms' orbitals, made orthogonal by Löwdin's method, and our own script averages over energy, so counts and shares are approximate.", "A shell's centre is the mean energy of the middle 80% of its filled states, over all its element's atoms, and its marks are the means around their 10% and 90% points. Its count includes its share of the bonds, so a formally empty shell has one too.", "Energies are from the Fermi level, and states are counted down to −17 eV. A shell may have gaps between its marks, so its centre is a mean and needn't be a level. Weight in a distant band can pull a mark far out, and the centre too.", "Densities of states are of both spins, and are converged to about 5%, except beside narrow peaks and in dips. Those at the Fermi level are averaged over about 0.1 eV, so beside a steep edge they take in its tail.", "The rest of the states lies in shells that aren't named, such as most elements' outer s, or in no orbital, as between the atoms. Most metals' empty p shells aren't projected on, so their neighbours' counts and shares take in part of that weight.", "The d shell of Sc is wide enough to take in part of the neighbours' states, so its weight in the filled states and at the Fermi level can be too high.", "These states are calculated without spin–orbit coupling, which would split Se 4p and Te 5p."], "values": {"filled_shells": {"Sc 3d": {"electrons_per_atom": 1.9, "centre_eV": -3.19, "lower_mark_eV": null, "upper_mark_eV": -0.3}, "P 3p": {"electrons_per_atom": 4.1, "centre_eV": -3.71, "lower_mark_eV": -5.4, "upper_mark_eV": -2.8}, "Te 5s": {"electrons_per_atom": 1.7, "centre_eV": -12.85, "lower_mark_eV": -13.1, "upper_mark_eV": -11.7}, "Te 5p": {"electrons_per_atom": 4.6, "centre_eV": -4.4, "lower_mark_eV": -6.1, "upper_mark_eV": -2.9}, "Se 4p": {"electrons_per_atom": 4.8, "centre_eV": -4.78, "lower_mark_eV": -6.2, "upper_mark_eV": -3.3}}, "states_at_the_fermi_level_per_eV_per_atom": 0.35, "mean_states_per_eV_per_atom_in_ranges_from_the_fermi_level": {"−1.5 to 0 eV": 0.22, "−0.3 to 0 eV": 0.32, "0 to 0.3 eV": 0.46, "0 to 1.5 eV": 0.98}, "shares_at_the_fermi_level_percent": {"Sc 3d": 89, "Se 4p": 3, "P 3p": 1, "Te 5p": 1, "the rest": 6}, "states_at_the_fermi_level_per_eV_per_atom_of_its_element": {"Sc 3d": 0.62, "P 3p": 0.024, "Te 5s": 0.003, "Te 5p": 0.048, "Se 4p": 0.04}}, "structure": {"cell": {"a": 16.937, "b": 3.864, "c": 7.822, "beta": 103.21}, "sites": [["Sc", "4i", 0.1744, 0, 0.5714], ["Sc", "4i", 0.1765, 0, 0.1191], ["Sc", "4i", 0.4871, 0, 0.7224], ["P", "4i", 0.3314, 0, 0.6612], ["Te", "2a", 0, 0, 0], ["Se", "2c", 0, 0, 0.5], ["Se", "4i", 0.3381, 0, 0.1638]], "relaxed_in": "r²SCAN", "starting_structure": "a calculated one from the Alexandria database"}, "ground_state": {"method": "r²SCAN", "program": "our DFT code", "energy_above_hull_meV_per_atom": 39, "magnetic_order": "none"}, "notes_on_the_results": {"notes": ["Part of Sc 3d lies far down, among the s bands, which pull its lower mark down to −8.2 eV, so that isn't given as a value.", "Within 1.5 eV of the Fermi level the density of states, per eV and atom and averaged over about 0.1 eV, is highest (1.82) at the upper end of that range. Within 1.5 eV of the Fermi level it is lowest (0.013) at the lower end of that range."]}, "run_times": {"this_property": ["Our DFT code, r²SCAN single point with density of states (12 atoms, 500 k-points, 2,916-point k-mesh for the density of states): 95 s on 16 vCPUs (AMD EPYC)."]}}